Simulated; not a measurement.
{"formula": "LaAuSb", "space_group": "P6_3/mmc", "property": "vacancy", "of": {"defect": "Sb vacancy", "ends_as": "Au on Sb's site, 4.7 Å from a vacancy of Au", "charge": 0}, "method": {"name": "r²SCAN+rVV10 supercell, relaxed in a fixed cell", "program": "dft", "known_error": "In 25 pure metals the vacancy's energy was 0.3 eV from the measured one on average and up to 1.1 eV off; no alloy or metallic compound was checked, and of magnetic compounds only two oxides, whose O vacancies were 0.3 and 0.9 eV too high."}, "notes": ["It is in a supercell of 48 atoms that repeats every 9.3 Å.", "Its cell was run without spin, so no moment was looked for.", "In the compound the chemical potential of Sb is at most its element's, and wherever it is lower, the vacancy costs less by as much.", "The values leave out spin–orbit coupling."], "values": {"formation_energy_with_its_atom_put_in_its_element_eV": 2.05, "the_same_with_no_atom_moved_eV": 3.38, "element_as": "rhombohedral Sb (space group R-3m)", "change_of_net_moment_muB": null}, "structure": {"cell": {"a": 4.662, "c": 16.991}, "sites": [["La", "2a", 0, 0, 0], ["La", "2b", 0, 0, 0.25], ["Au", "4f", "1/3", "2/3", 0.1611], ["Sb", "4f", "1/3", "2/3", 0.6115]], "relaxed_in": "r²SCAN+rVV10", "starting_structure": "a measured one from the Crystallography Open Database"}, "ground_state": {"method": "r²SCAN+rVV10", "program": "dft", "energy_above_hull_meV_per_atom": 4, "magnetic_order": "none"}, "notes_on_the_results": {"notes": ["Relaxing moves the nearest atoms: 3 Au by 0.01 to 0.13 Å inwards; 3 La by 0.10 Å inwards on average. That counts only the distance from the site, and the whole move is up to 0.56 Å. One Au atom moves into the empty site and leaves its own, so the defect is an antisite, 4.7 Å from a vacancy of Au. The distances that shorten by 0.4 Å or more, to under 3.6 Å, are 1 Au–La from 7.88 to 3.19 Å, 2 Au–La from 6.36 to 3.29 Å, 2 Au–La from 3.84 to 3.40 Å, 1 Au–La from 5.59 to 3.42 Å and 2 Au–Au from 5.55 to 2.76 Å.", "A learned potential (PET-OMat) gave DFT its first guess. It also pushed the atoms around this vacancy to look for other minima, and the lowest that it reached in that way led DFT to a higher form. The potential also relaxed nearby atoms of other elements into the empty site. Only its lowest result was a further starting structure for DFT, with one Au moved in from 4.7 Å away, though the nearest Au lies at 2.8 Å. That led to the lowest form. A form with the site still empty could persist behind a barrier, which wasn't calculated. Such a search can miss a still lower form. Also relaxed: the same site from its first guess, 1.13 eV higher (its largest move is Au's 0.28 Å); the same site from a pushed guess, 1.13 eV higher (its largest move is Au's 0.52 Å and its shortest new contact is Au–La at 3.33 Å). Part of that comparison is only on the relaxation's coarser k-points."]}, "run_times": {"this_property": ["The learned potential PET-OMat, relaxations of a supercell with a vacancy (47 atoms, 1 defect position): 40 s on 16 vCPUs (AMD EPYC).", "r²SCAN+rVV10 relaxation in a fixed cell, 2 runs (47 atoms, 18 k-points): 93 s (6 steps) and 2.5 min (7 steps) on 16 vCPUs (Intel Xeon).", "r²SCAN+rVV10 single point, 3 runs: from 18 s (47 atoms, 18 k-points) to 6.7 min (47 atoms, 196 k-points) on 16 vCPUs, summing to 8.5 min.", "r²SCAN+rVV10 single point (12 atoms, 72 k-points): 23 s on 4 vCPUs (Intel Xeon).", "r²SCAN+rVV10 relaxation in a fixed cell, 2 runs (18 k-points): 78 s (47 atoms, 5 steps) and 3.2 min (48 atoms, 4 steps) on 16 vCPUs (Intel Xeon).", "r²SCAN+rVV10 single point (47 atoms, 196 k-points): 10 min on 16 vCPUs (Intel Xeon).", "Together these used 7.6 vCPU-hours.", "Its runs, timed or not, include those on the perfect crystal, but not any shared ones behind its element's energy.", "Besides those, the learned potential PET-OMat, relaxations with an atom of another element moved into the empty site: 6 min on 16 vCPUs (AMD EPYC), for 64 vacancies at once."]}}